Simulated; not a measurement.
{"formula": "C16H10Cu3N7S3", "space_group": "P1", "property": "spin–orbit splittings at the band edges", "method": {"name": "r²SCAN with spin–orbit coupling", "program": "dft", "known_error": "In our tests on 11 semiconductors with no atom heavier than tellurium, r²SCAN's split-off energies were typically 5% under the measured ones (in Carrier and Wei, arXiv:cond-mat/0403409), while its gaps are usually too narrow, and its spin splittings have had only one test against measurement (Sakano et al., arXiv:1205.3005)."}, "notes": ["The bands, and so the gap, were made self-consistent with spin–orbit coupling, with no atom moved.", "Coordinates of k are in the reciprocal axes of the conventional cell.", "The remaining notes are on the crystal's structure and ground state.", "r²SCAN+rVV10 puts Cu's and Ag's filled d levels too high, so such a compound's gap is typically 0.6 to 1.1 eV too narrow, and can close."], "caution": "Some of these results are doubtful; see the notes after them.", "structure": {"cell": {"a": 5.733, "b": 8.286, "c": 10.066, "alpha": 86.91, "beta": 84.99, "gamma": 79.47}, "sites": [["Cu", "1a", 0, 0, 0], ["Cu", "1a", 0.0894, 0.117, 0.3281], ["Cu", "1a", 0.7651, 0.8466, 0.6511], ["C", "1a", 0.0105, 0.4853, 0.637], ["C", "1a", 0.222, 0.4033, 0.5721], ["C", "1a", 0.2476, 0.9685, 0.5972], ["C", "1a", 0.2845, 0.5108, 0.4704], ["C", "1a", 0.4882, 0.493, 0.3731], ["C", "1a", 0.5102, 0.5976, 0.2609], ["C", "1a", 0.5045, 0.4256, 0.8872], ["C", "1a", 0.5331, 0.8934, 0.9293], ["C", "1a", 0.6179, 0.2902, 0.9585], ["C", "1a", 0.6195, 0.0107, 0.2603], ["C", "1a", 0.6284, 0.4934, 0.7805], ["C", "1a", 0.6758, 0.3633, 0.3934], ["C", "1a", 0.7167, 0.5677, 0.1766], ["C", "1a", 0.8666, 0.4242, 0.7483], ["C", "1a", 0.8931, 0.4353, 0.2044], ["C", "1a", 0.9662, 0.2886, 0.8257], ["N", "1a", 0.1135, 0.6467, 0.4782], ["N", "1a", 0.3321, 0.9367, 0.9642], ["N", "1a", 0.418, 0.0618, 0.2892], ["N", "1a", 0.4437, 0.917, 0.6215], ["N", "1a", 0.8463, 0.222, 0.928], ["N", "1a", 0.8732, 0.3327, 0.3114], ["N", "1a", 0.9477, 0.6361, 0.5794], ["H", "1a", 0.0557, 0.4075, 0.1398], ["H", "1a", 0.1501, 0.2296, 0.8053], ["H", "1a", 0.1003, 0.7535, 0.4226], ["H", "1a", 0.3133, 0.2802, 0.5931], ["H", "1a", 0.3201, 0.4776, 0.9149], ["H", "1a", 0.3703, 0.7002, 0.2387], ["H", "1a", 0.5265, 0.233, 0.042], ["H", "1a", 0.5422, 0.5979, 0.7224], ["H", "1a", 0.6667, 0.2811, 0.4802], ["H", "1a", 0.7419, 0.6457, 0.0887], ["S", "1a", 0.8144, 0.8314, 0.8779], ["S", "1a", 0.9033, 0.9405, 0.2193], ["S", "1a", 0.9767, 0.0422, 0.5569]], "relaxed_in": "r²SCAN+rVV10", "starting_structure": "a measured one from the Crystallography Open Database"}, "values": {"r²SCAN_gap_without_the_coupling_eV": 1.44, "r²SCAN_gap_with_the_coupling_eV": 1.43, "valence_top_at": "near k = (0.5, 0.46, −0.04)", "conduction_bottom_at": "zone-boundary point k = (0, 0.5, 0.5)", "valence_spin_splitting_meV": 3, "valence_spin_splitting_coefficient_α_eV_Å": 0.08, "conduction_spin_splitting_meV": 0, "conduction_spin_splitting_coefficient_α_eV_Å": "under 0.05"}, "ground_state": {"method": "r²SCAN+rVV10", "program": "dft", "energy_above_hull_meV_per_atom": 249, "magnetic_order": "none"}, "notes_on_the_results": {"notes": ["r²SCAN's gap with the coupling, 1.43 eV, is well under HSE06's with spin–orbit coupling, 2.41, which can make the spin splittings many times too large.", "Without the coupling, neither edge is a threefold level that lies clear of the other bands, so no split-off energy is given.", "Spins at the valence edge: the band's two branches lie 3.4 meV apart. The edge lies 0.041 Å⁻¹ from the zone-boundary point k = (0.5, 0.5, 0), where time reversal makes them meet, and under 1 meV higher than the band there. Near that point they part by 2αk, with a linear coefficient α of 0.08 eV Å roughly along [3 0 2], under 0.05 roughly along [2 0 −1], and next to nothing at right angles to both. The spins mix Rashba's pattern with a radial one. Their component along any one axis makes up at most 78% of their squared length, with each direction of k weighted by its splitting squared. Rashba's pattern makes up 77% of the spins' squared length, with the same weights.", "Spins at the conduction edge: the band's two branches lie within 1 meV of each other. Near the zone-boundary point k = (0, 0.5, 0.5) they have no splitting that is linear in k, or one with a coefficient under 0.05 eV Å. The fit gives about 0.005, which is too small to be resolved here.", "The remaining notes are on the crystal's structure and ground state.", "Its volume ends 7% smaller than in the measured structure from which it began."]}, "run_times": {"this_property": ["r²SCAN single point, 2 runs (39 atoms): 15 s (24 k-points) and 30 s (84 k-points) on 16 vCPUs (AMD EPYC).", "r²SCAN single point with band energies, 3 runs (39 atoms, 24 k-points): from 16 s (bands at 15 k-points) to 39 s (bands at 81 k-points) on 16 vCPUs (AMD EPYC), summing to 88 s.", "r²SCAN+SOC single point with band energies (39 atoms, 24 k-points, with a search for the band edges over many further k-points): 1.8 min on 16 vCPUs (AMD EPYC).", "Together these used 64 vCPU-minutes."]}}